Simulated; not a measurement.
{"formula": "V6CoAu", "space_group": "Pm-3", "property": "Mössbauer parameters", "of": {"nucleus": "197Au"}, "method": {"name": "r²SCAN", "program": "dft", "known_error": "Those of linear gold(I) were 11 to 38% too small, and those of square-planar gold(III) up to 1.9 mm/s off, most of all where the measured one is near zero. These runs use the DFT code's usual PAW data, as the ground state did."}, "notes": ["The hyperfine field rests on the calculated magnetic order, leaves out its orbital and dipolar parts, which can be as large, and isn't given as a value. It has hardly been tested at this nucleus, and may be several times off.", "Spin–orbit coupling is left out, which can move the gradients at and beside Au. In our tests it moved some heavy elements' by next to nothing, and Bi's in Bi₂Se₃ by over half.", "The gradients are those of the magnetic state, whose order, uneven filling of the orbitals or slight distortion can give a site a gradient or an asymmetry that the structure's symmetry forbids.", "The line was fitted to shifts from −1.47 to +2.45 mm/s, so one outside that range may be further off.", "The remaining notes are on the crystal's structure and ground state.", "r²SCAN puts the magnetic metals Cr, Fe and Co too low in energy beside many of their compounds, so one that has been made can seem unstable, most of all where that element is among its competing phases.", "r²SCAN can give a metal moments that are too large, or that the real one lacks, and can choose the wrong order."], "caution": "The crystal's structure or ground state is in some doubt; see the notes after the results.", "values": {"sites": {"Au": {"isomer_shift_mm_per_s": null, "quadrupole_splitting_mm_per_s": 0.0, "Vzz_1e21_V_per_m2": -0.031, "asymmetry": 0, "Vzz_axis": "along ⟨111⟩", "contact_hyperfine_field_T": null}}}, "structure": {"cell": {"a": 4.749}, "sites": [["V", "6f", 0.2406, 0, 0.5], ["Co", "1a", 0, 0, 0], ["Au", "1b", 0.5, 0.5, 0.5]], "relaxed_in": "r²SCAN", "starting_structure": "a calculated one from the Open Quantum Materials Database"}, "ground_state": {"method": "r²SCAN", "program": "dft", "energy_above_hull_meV_per_atom": 50, "magnetic_order": "ferrimagnetic", "kind_of_order_is_decided_in_this_method": false}, "notes_on_the_results": {"notes": ["The parameters are for atoms at rest. Velocities are for the γ ray of 77.3 keV. The splitting has the sign of eQVzz, for the ground level's tabulated quadrupole moment Q of +547 mb (Stone, IAEA, INDC(NDS)-0833, 2021).", "At Au the isomer shift comes out as +6.79 mm/s.", "At Au the calculation gives a contact hyperfine field of +7.6 T, counted as positive along the crystal's net spin moment.", "By Löwdin's projections in the DFT code, Au's d orbitals hold 9.39 electrons, and dxy + dx²−y² − (dxz + dyz)/2 − dz² is 0.00, with z along the axis of Vzz. These counts move charge from anions to cations, so they compare only between sites with like neighbours, and to about 0.03 electron. A positive imbalance makes Vzz more positive, but uneven p orbitals, which aren't counted, often outweigh it.", "The isomer shift is against a source in Pt, from the density at the nucleus by a straight line that is fitted to the measured shifts of 12 sites. It misses those by nearly a fifth of their range, so the shift isn't given as a value.", "The structure's symmetry would allow no gradient at Au, but the magnetic order, or a distortion too slight to be shown, breaks that symmetry.", "The remaining notes are on the crystal's structure and ground state.", "The magnetic order is undecided, since the lowest states are too close to rank with confidence.", "In its magnetic order, a distortion shifts atoms by up to 0.02 Å, which is averaged out in the structure that is given."]}, "run_times": {"this_property": ["r²SCAN single point with electric field gradients (8 atoms, 3,456 k-points, spin-polarised): 4.6 min on 16 vCPUs (Intel Xeon).", "r²SCAN single point with electric field gradients on a coarser k-mesh as a check (8 atoms, 2,000 k-points, spin-polarised): 2.9 min on 16 vCPUs (Intel Xeon).", "r²SCAN single point (8 atoms, 864 k-points, spin-polarised): 87 s on 16 vCPUs (AMD EPYC).", "Together these used 2.4 vCPU-hours."]}}